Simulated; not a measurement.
{"formula": "Mg2InSbN4", "space_group": "Pmn2_1", "property": "point defect", "of": {"defect": "N vacancy", "site": ["N", "4b", 0.2355, 0.8337, 0.1177]}, "method": {"name": "HSE06 supercell at one k-point, with the atoms held where r²SCAN left them after a search in PBEsol, and corrected for its size", "program": "VASP 6.6.1, with our DFT code for the band gap and the permittivities, and pydefect 0.10.1 for the correction", "known_error": "Seven anion vacancies' levels were 0.5 eV from measured ones on average."}, "notes": ["VASP then ran HSE06 on four of the defect's structures and on the perfect cell, with the atoms held. Those are the states that were stable in r²SCAN or might become so, and the hybrid hasn't tested any other charge. The valence-band top is the perfect cell's highest level, moved by r²SCAN's step from its k-point to the true top, and the gap of 2.2 eV is HSE06's by our DFT code. These values leave out spin–orbit coupling, which hardly changes the ground state's gap.", "A shallow level's depth isn't the hybrid's own, since the model takes its mass and permittivity from the study in r²SCAN.", "The remaining notes are on the crystal's structure and ground state.", "The gap in r²SCAN is typically 20 to 30% too narrow, by our tests."], "caution": "Some of these results are doubtful; see the notes after them.", "values": {"host_band_gap_eV": 2.24, "stable_charges": [2, 1, 0], "transition_levels": [{"charges": "+2/+1", "above_valence_band_eV": 0.17, "below_conduction_band_eV": 2.08}, {"charges": "+1/0", "above_valence_band_eV": 2.21, "below_conduction_band_eV": 0.03, "kind": "shallow donor"}]}, "structure": {"cell": {"a": 6.831, "b": 5.943, "c": 5.486}, "sites": [["Mg", "4b", 0.2492, 0.167, 0], ["In", "2a", 0, 0.3351, 0.4989], ["Sb", "2a", 0, 0.6701, 0.9952], ["N", "2a", 0, 0.349, 0.1022], ["N", "2a", 0, 0.6779, 0.632], ["N", "4b", 0.2355, 0.8337, 0.1177]], "relaxed_in": "r²SCAN", "starting_structure": "a calculated one from the Alexandria database"}, "ground_state": {"method": "r²SCAN", "program": "our DFT code", "energy_above_hull_meV_per_atom": 7, "magnetic_order": "none"}, "notes_on_the_results": {"notes": ["Charges from +3 to −1 were calculated, in a supercell of 64 atoms whose images lie 10.6 Å apart. There, at one mean-value k-point, away from Γ, VASP relaxed 15 defect structures with PBEsol, and then, with r²SCAN, the best at each charge that the defect held. A relaxation stops, often at its first step in the second functional, once it is predicted to gain under 4 meV more in the first or 8 meV in the second, and that gain is counted. One that runs out of steps may have up to 50 meV left. The size correction (after Kumagai and Oba) uses a static permittivity of 8.4 to 10.4 by axis. Of three sites it is on the one that is lowest at a charge of +3, by 0.02 and 0.03 eV in PBEsol. Its other charges were started only there, and on another site its levels may differ.", "As the Fermi level rises through the gap, the defect's charge goes from +2 to +1, then 0. (+2/+1) lies 0.17 eV above the valence-band top and 2.08 eV below the conduction-band bottom. (+1/0) is shallow: no deeper state of its electron was found, and a hydrogen-like model with a calculated band mass of 0.18 free-electron masses binds it by roughly 0.028 eV. No negative state was found to be stable in the gap.", "Counting from the valence-band top, the study from r²SCAN's energies, in the same gap, has (+2/+1) at 0.27 eV; (+1/0) shallow, about 0.028 eV from the conduction-band bottom by a hydrogen-like model. Not all of that study's levels are settled.", "At a charge of +2, with one unpaired electron and 70% of the atoms' spin on three N and one Sb, its nearest Sb (at first 2.00 Å away) moves by under 0.05 Å on average, its 2 nearest Mg (at first 2.09 Å away) move about 0.35 Å outwards, and its nearest In (at first 2.17 Å away) moves about 0.25 Å outwards. At a charge of +1, its nearest Sb (at first 2.00 Å away) moves about 0.15 Å inwards, its 2 nearest Mg (at first 2.09 Å away) move about 0.25 Å outwards, and its nearest In (at first 2.17 Å away) moves about 0.1 Å outwards.", "At a charge of +3, HSE06 leaves a force of 0.7 eV/Å, net of any in the perfect cell, on an atom of a localised state that misses being stable by 0.21 eV, so that state might gain up to some tenths of an eV by relaxing.", "That near the valence-band top, and at so high a charge, (+2/+1) may not lie in the gap at all, given the error of the correction for the cell's size. No search was made for a distortion that traps its electron on the host's atoms, and one so light is taken to stay free."]}, "run_times": {"this_property": ["Our DFT code, r²SCAN single point (16 atoms, 48 k-points): 11 s on 4 vCPUs (AMD EPYC).", "Our DFT code, HSE06 single point (16 atoms, 54 k-points): 61 s on 16 vCPUs (AMD EPYC).", "Our DFT code, r²SCAN single point with band energies (16 atoms, 108 k-points, bands at 4 k-points): 18 s on 4 vCPUs (AMD EPYC).", "Our DFT code, r²SCAN DFPT Γ-point phonons, permittivity and Born charges with their ground state (16 atoms, 72 k-points, 336-point k-mesh for the density and further k-points of its own for the field's response): 2.9 min on 16 vCPUs (AMD EPYC).", "pydefect, finite-size charge corrections, 19 runs: 2 to 4 s each on 4 vCPUs (AMD EPYC), summing to 48 s.", "Its runs, timed or not, include those on the perfect crystal, and the semilocal search for the defect's structures."]}}